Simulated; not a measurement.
{"formula": "BaTi2P2O", "space_group": "P4/mmm", "property": "altermagnetism and spin splitting", "method": {"name": "r²SCAN", "program": "dft", "known_error": "Its classing of a given order agreed with a second analysis for all 137 antiferromagnets in our tests, so it is as sure as the calculated order and structure."}, "notes": ["These values belong to the calculated collinear order, which may well not be the real one, and another order would have others.", "In the calculated order, spins are opposed in half of the Ti–Ti pairs at 2.83 Å and in half at 4.00 Å. The real crystal's pattern can be another."], "caution": "The crystal's structure or ground state is in some doubt; see the notes after the results.", "structure": {"cell": {"a": 4.003, "c": 7.136}, "sites": [["Ba", "1a", 0, 0, 0], ["Ti", "2e", 0, 0.5, 0.5], ["P", "2h", 0.5, 0.5, 0.2645], ["O", "1b", 0, 0, 0.5]], "relaxed_in": "r²SCAN", "starting_structure": "a calculated one from the Alexandria database"}, "values": {"is_altermagnet": false, "largest_spin_moment_within_a_sphere_μB": 0.39}, "ground_state": {"method": "r²SCAN", "program": "dft", "energy_above_hull_meV_per_atom": 46, "magnetic_order": "antiferromagnetic"}, "notes_on_the_results": {"notes": ["It isn't an altermagnet, since a translation takes one spin's atoms to the other's, which makes the two spins' bands the same at every k-point. None of the orders that were searched is one.", "The remaining notes are on the crystal's structure and ground state.", "DFT often gives a metal weak moments that the real one lacks, so this one's may not be real.", "In its magnetic order, a distortion shifts atoms by up to 0.02 Å, which is averaged out in the structure that is given."]}}